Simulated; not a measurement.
{"material": "amorphous ZrSiO₄", "defect": "La in place of Zr", "method": "These results are calculated by density functional theory, in the hybrid HSE06 unless a key names another functional. The film is modelled by 6 periodic cells, with no surface, which were chosen from 8 for a low energy, a wide gap and few dangling bonds. First the learned potential PET-MAD-S 1.6 quenched them from the melt at about 70 K/ps, with springs to keep hot anions from pairing. r²SCAN then aged each by keeping whichever of over 100 local disturbances lowered it, and r²SCAN+rVV10 relaxed it to zero stress. Plain r²SCAN then relaxed its atoms once more. Each site is a random Zr atom of a cell. The film only relaxes about the defect, and isn't melted or annealed with it, so an impurity that was there during growth may be bonded otherwise. Our plane-wave PAW DFT code relaxed each charge at fixed volume and spin, first in r²SCAN (500 eV) from distorted starts and from the neighbouring charges' structures, and then in HSE06 (450 eV) from the best of those, at Γ. Spin–orbit coupling and zero-point motion are left out. Charged cells have Kumagai and Oba's correction, and vertical levels that of Gake et al., both in our own code, with the film's dielectric constants from perturbation theory in r²SCAN, at Γ in one to three of its cells.", "known_error": "In our tests, mostly on vacancies, H and main-group guests in oxides and nitrides, a site's thermodynamic level in HSE06 moved by 0.05 eV in VASP at the same structures (root mean square), by 0.2 in a cell four times as large, and by 0.2 with 60% more starts, which moved a mean of six sites by 0.1. Most hardly moved, and a few by 1 eV or more. Those starts moved HSE06's vertical levels by 0.4 eV, and formation energies in both HSE06 and r²SCAN by 0.2, apart from two sites in Si₃N₄. Where we compared them, HSE06's gaps of such cells lay from about 1.5 eV under measured ones (SiO₂ and AlN) to about 1 over (Nb₂O₅), so whether a level near an edge is in a real film's gap isn't settled.", "check_against_measurements": "In HSE06, eleven vertical levels in amorphous oxides were 0.9 eV from measured absorption, photoemission and detrapping energies (root mean square), which misses our bar of 0.6, though an absorption also has the attraction that these leave out. The error in a change was 1.2 eV, against 2.1 for predicting none. HSE06's thermodynamic levels in two silicate glasses failed against redox potentials in melts: under 80% of pairs were in order, and changes were worse than predicting none. A melt compensates each charge and these cells don't, and the errors follow the defect's charge, by about 1 eV for each unit.", "definitions": "A level is the Fermi level at which two relaxed charges are equal in energy, whatever barrier lies between them. A vertical level keeps the atoms of its first charge, and has no attraction between electron and hole. Each method's edges are its own highest filled and lowest empty levels of the same cell with nothing added. They can be tail states, and they and the film's own traps can lie on the miscoordinated atoms that a fast quench leaves. U is the level at which a charge gains an electron less that at which it loses one. It is given only at sites where every carrier is on or beside the defect, and the spin on the La changes in both steps with no bond between anions made or broken, so its mean needn't be the difference of the mean levels. A carrier counts as spread if under about half of it lies in a sphere of 15 atoms' volume. So small a cell can't hold a shallow, hydrogen-like state. A state with no unpaired electron is spin-restricted. Each method has its own state of each charge, which is the lowest that it found, except that one with a spread carrier has to be 0.7 eV lower to count, and one with a carrier trapped elsewhere 0.5 eV. Charges that weren't tried can be lower, as the film itself can trap further carriers. A bond is any contact within 0.45 Å of the covalent radii's sum that no third atom bridges at over 80°. Formation energies have the Fermi level at the method's own valence edge, and exchange atoms with double hcp La and ω-Zr. They leave out what the glass itself gained, where undoing the defect shows a gain. If the La held all the change, its formal valence would be the charge plus 4.", "charges_tried": ["0", "−1"], "sites": 6, "levels": [{"charges": "0/−1", "above_valence_edge_in_hse06_ev": {"mean": 1.48, "standard_deviation": 0.13, "sites": 6}, "below_conduction_edge_in_hse06_ev": {"mean": 4.09, "standard_deviation": 0.15, "sites": 6}, "above_valence_edge_by_site_in_hse06_ev": [1.68, 1.58, 1.37, 1.36, 1.37, 1.51], "above_valence_edge_in_r2scan_ev": {"mean": 0.75, "standard_deviation": 0.11, "sites": 6}, "notes_on_hse06": ["At all 6 sites the spin changes on the atoms beside the La, and hardly on the La itself."]}], "vertical_levels": [{"from_charge": "0", "to_charge": "−1", "above_valence_edge_in_hse06_ev": {"mean": 3.34, "standard_deviation": 0.15, "sites": 6}, "below_conduction_edge_in_hse06_ev": {"mean": 2.22, "standard_deviation": 0.08, "sites": 6}, "above_valence_edge_by_site_in_hse06_ev": [3.44, 3.37, 3.37, 3.06, 3.5, 3.34]}, {"from_charge": "−1", "to_charge": "0", "above_valence_edge_in_hse06_ev": {"mean": 0.14, "standard_deviation": 0.06, "sites": 6}, "below_conduction_edge_in_hse06_ev": {"mean": 5.43, "standard_deviation": 0.08, "sites": 6}, "above_valence_edge_by_site_in_hse06_ev": [0.22, 0.1, 0.15, 0.05, 0.11, 0.19]}], "states_in_hse06": [{"charge": "0", "sites_by_where_its_carriers_lie": {"on or beside the defect": 6}, "sites_where_it_is_the_lowest_of_the_charges_tried_somewhere_in_the_gap": 6, "sites_by_unpaired_electrons": {"1": 6}, "sites_by_element_with_most_spin": {"O": 6}, "spin_on_the_added_La_where_the_state_has_unpaired_electrons": {"mean": -0.01, "standard_deviation": 0.01, "sites": 6}, "bonds_of_the_added_La": {"O": {"mean_number": 7.5, "mean_length_angstrom": 2.53}}, "formation_energy_in_r2scan_ev": {"mean": 2.32, "standard_deviation": 0.78, "sites": 6}}, {"charge": "−1", "sites_where_it_is_the_lowest_of_the_charges_tried_somewhere_in_the_gap": 6, "sites_by_unpaired_electrons": {"0": 6}, "bonds_of_the_added_La": {"O": {"mean_number": 7.2, "mean_length_angstrom": 2.51}}, "formation_energy_in_r2scan_ev": {"mean": 3.07, "standard_deviation": 0.76, "sites": 6}}], "film": {"cells": 6, "atoms_in_a_cell": {"O": 72, "Si": 18, "Zr": 18}, "atoms_of_all_its_cells_by_number_of_bonds_in_r2scan": {"O": {"2": 202, "3": 216, "4": 14}, "Si": {"4": 105, "5": 3}, "Zr": {"5": 14, "6": 57, "7": 35, "8": 2}}, "density_in_r2scan_rvv10_g_per_cm3": 3.78, "static_dielectric_constant_in_r2scan": 10.42, "electronic_dielectric_constant_in_r2scan": 3.32, "gap_in_hse06_ev": 5.57, "gap_in_r2scan_ev": 4.33, "cells_found_to_trap_one_hole_stably_with_nothing_added_in_hse06": "6 of 6", "level_of_that_hole_above_valence_edge_in_hse06_ev": {"mean": 0.85, "standard_deviation": 0.1, "sites": 6}, "cells_found_to_trap_one_electron_stably_with_nothing_added_in_hse06": "6 of 6", "level_of_that_electron_above_valence_edge_in_hse06_ev": {"mean": 5.01, "standard_deviation": 0.16, "sites": 6}}, "run_times": ["a batch of r²SCAN relaxations in our DFT code, 55 runs (108 atoms): 12 to 553 s each on 16 vCPUs (AMD EPYC, Intel Xeon).", "a batch of HSE06 relaxations in our DFT code, 25 runs (108 atoms): 44 to 1,132 s each on 16 vCPUs (AMD EPYC).", "a batch of HSE06 single points in our DFT code, 6 runs (108 atoms): 115 to 134 s each on 16 vCPUs (AMD EPYC)."]}